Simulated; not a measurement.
{"formula": "NH4NaMnP2O7·3H2O", "space_group": "Cc", "property": "surface energy and band edges", "of": {"face": "(0 0 1)", "terminations": ["H (out of HMn), with O (out of H2O) at 0.61 Å, O (out of HO2) at 0.95 Å, H at 1.05 Å, Na (out of NaO) at 1.47 Å and H at 1.61 Å beneath it as cut", "O (out of NaO), with HO (out of HO2) at 0.47 Å, 2 H (out of H2O) at 0.84 Å, P at 0.99 Å, O at 1.09 Å, HO2 at 1.24 Å, Mn (out of HMn) at 1.41 Å, H at 1.51 Å, NO at 1.65 Å, H at 1.77 Å, HO at 1.91 Å, P at 2.12 Å, O at 2.40 Å, H at 2.52 Å, NaO at 2.68 Å and H at 3.08 Å beneath it as cut"]}, "method": {"name": "r²SCAN+U (U = 1.7 eV on Mn) on a slab", "program": "dft"}, "notes": ["The cut isn't flat, but goes round some atoms.", "The slab's two sides differ, so its energy and stress are their means, and any pair of numbers is in the order of the terminations.", "With a U, the d or f electrons at a face may have several states, and no other was sought.", "The slab is bare and stoichiometric. A learned potential (PET-OMat) chose its cut.", "The remaining notes are on the crystal's structure and ground state.", "In our tests on oxides of divalent Mn or Ni, the gap in r²SCAN with a U was mostly too narrow, by up to 1.8 eV.", "r²SCAN+U can choose the wrong magnetic order, or give one to a crystal that really has none."], "caution": "Some of these results are doubtful; see the notes after them.", "structure": {"cell": {"a": 10.067, "b": 16.268, "c": 5.575, "beta": 103.93}, "sites": [["Na", "4a", 0.0053, 0.0606, 0.0015], ["Mn", "4a", 0.0378, 0.2569, 0.7725], ["P", "4a", 0.3312, 0.3727, 0.9028], ["P", "4a", 0.3508, 0.2123, 0.6939], ["O", "4a", 0.1506, 0.1811, 0.0989], ["O", "4a", 0.1553, 0.0375, 0.7353], ["O", "4a", 0.1764, 0.3605, 0.8579], ["O", "4a", 0.1958, 0.2023, 0.5991], ["O", "4a", 0.3646, 0.4559, 0.8134], ["O", "4a", 0.3819, 0.3096, 0.7132], ["O", "4a", 0.405, 0.038, 0.2492], ["O", "4a", 0.403, 0.177, 0.9538], ["O", "4a", 0.4085, 0.3488, 0.1619], ["O", "4a", 0.4285, 0.1806, 0.5111], ["N", "4a", 0.1418, 0.4356, 0.3189], ["H", "4a", 0.0552, 0.4724, 0.2898], ["H", "4a", 0.1476, 0.4018, 0.4763], ["H", "4a", 0.1355, 0.3971, 0.1696], ["H", "4a", 0.1581, 0.0915, 0.6617], ["H", "4a", 0.1591, 0.1949, 0.2738], ["H", "4a", 0.2441, 0.1757, 0.08], ["H", "4a", 0.2279, 0.4728, 0.3381], ["H", "4a", 0.2429, 0.0119, 0.7349], ["H", "4a", 0.3958, 0.0691, 0.0966], ["H", "4a", 0.4133, 0.0831, 0.3698]], "relaxed_in": "r²SCAN+U (U = 1.7 eV on Mn)", "starting_structure": "a measured one from the Crystallography Open Database", "slab": {"atoms": 150, "thickness_A": 16.2, "surface_cell": {"a": 9.57, "b": 9.57, "gamma": 116.5}}}, "values": {"mean_surface_energy_J_per_m2": null, "ionisation_energy_eV": null, "electron_affinity_eV": null}, "ground_state": {"method": "r²SCAN+U", "program": "dft", "energy_above_hull_meV_per_atom": 0, "magnetic_order": "antiferromagnetic"}, "notes_on_the_results": {"notes": ["As cut, the slab has an electric field inside, from a polar cut or from charge that passes between its sides, and it wasn't relaxed. Another termination of this face needn't have one. Such a field tilts a slab's levels, and makes its energy depend on its thickness. So its figures are unreliable, and none is given as a value.", "The cut breaks 4.9 Na–O (2.36 to 2.85 Å) and 3.7 Mn–O (2.15 to 2.23 Å) bonds per nm², besides 7.3 H···O (1.76 to 2.18 Å) hydrogen bonds, for the two new faces together."], "on_the_method": {"known_error": "None applies, since it gives no value."}}, "run_times": {"this_property": ["The learned potential PET-OMat, first guess at the structure, which DFT may not use (50 atoms): 18 s on 4 vCPUs (Intel Xeon).", "The learned potential PET-OMat, screening and relaxations of candidate slabs, 10 runs: from 7 s (at most 96 atoms) to 39 min (at most 200 atoms, 13 faces) on 16 vCPUs, summing to 87 min.", "r²SCAN+U relaxation in a fixed cell, 2 runs (6 k-points, spin-polarised, cell with vacuum, 10 steps): 89 s (100 atoms) and 2.9 min (150 atoms) on 16 vCPUs (AMD EPYC).", "r²SCAN+U single point, 20 runs (spin-polarised): from 16 s (50 atoms, 24 k-points) to 14 min (150 atoms, 36 k-points, cell with vacuum) on 16 vCPUs, summing to 75 min.", "r²SCAN+U single point, 3 runs (250 atoms, spin-polarised, cell with vacuum): from 17 min to 25 min (both of those: 36 k-points) on 32 vCPUs, summing to 62 min.", "r²SCAN+U single point with band energies, 3 runs (spin-polarised): from 17 s (50 atoms, 16 k-points, bands at 1 k-point) to 3.5 min (150 atoms, 8 k-points, bands at 22 k-points, cell with vacuum) on 16 vCPUs (AMD EPYC), summing to 4.2 min.", "HSE06 single point, 2 runs (spin-polarised): 57 s (50 atoms, 16 k-points) and 3.5 min (100 atoms, 6 k-points, cell with vacuum) on 16 vCPUs (AMD EPYC).", "Together these used 80 vCPU-hours.", "These runs were for 7 cuts of its faces together."]}}